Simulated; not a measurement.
{"formula": "La8Co3Pd2", "space_group": "C2/m", "property": "plasma frequency and Fermi velocity", "method": {"name": "r²SCAN", "program": "The DFT code and BoltzTraP2 26.3.1", "known_error": "In our tests on 28 metals, its plasma frequencies missed the measured ones by 13% in the median and were mostly too high, most of all in the magnets Fe and FeSn, at 1.7 and 2.6 times the measured."}, "notes": ["BoltzTraP2 interpolated the bands from 1132 irreducible k-points. The sums over the Fermi surface are at 300 K, without spin–orbit coupling. The plasma frequency is Drude's, unscreened. All electrons are taken to have one mean free path λ, which isn't calculated. Correlations that make electrons heavier are left out.", "The remaining notes are on the crystal's structure and ground state.", "r²SCAN puts the magnetic metals Cr, Fe and Co too low in energy beside many of their compounds, so one that has been made can seem unstable, most of all where that element is among its competing phases."], "structure": {"cell": {"a": 13.381, "b": 8.395, "c": 6.968, "beta": 91.17}, "sites": [["La", "4i", 0.1091, 0, 0.3249], ["La", "4i", 0.3888, 0, 0.6402], ["La", "8j", 0.1193, 0.2377, 0.83], ["Co", "2a", 0, 0, 0], ["Co", "4h", 0, 0.2608, 0.5], ["Pd", "4i", 0.2608, 0, 0.9972]], "relaxed_in": "r²SCAN", "starting_structure": "a calculated one from the Alexandria database"}, "values": {"plasma_frequency_eV": 2.19, "rms_fermi_velocity_1e5_m_per_s": 2.61, "resistivity_times_mean_free_path_1e-16_ohm_m2": 29.5, "lowest_plasma_frequency_eV": 1.89, "highest_plasma_frequency_eV": 2.34, "resistivity_times_mean_free_path_along_best_axis_1e-16_ohm_m2": 25.1, "resistivity_times_mean_free_path_along_worst_axis_1e-16_ohm_m2": 36.9}, "ground_state": {"method": "r²SCAN", "program": "dft", "energy_above_hull_meV_per_atom": 122, "magnetic_order": "none"}, "notes_on_the_results": {"notes": ["The plasma frequency is 2.34 eV along b, 2.31 at 5° from c and 1.89 at 5° from the normal to the bc plane, with a root mean square of 2.19. On their own k-mesh, these sums have 0.81 states per eV and atom at the Fermi level.", "The resistivity times λ is 25.1 × 10⁻¹⁶ Ω m² along b, 28.7 at 10° from c and 36.9 at 10° from the normal to the bc plane, with a harmonic mean of 29.5."]}, "run_times": {"this_property": ["r²SCAN single point with band energies, 8 runs (13 atoms, 120 k-points): from 18 s (bands at 60 k-points) to 75 s (bands at 320 k-points) on 16 vCPUs (AMD EPYC), summing to 7.0 min.", "BoltzTraP2, band interpolation and Boltzmann transport, 4 runs (13 atoms, 8 bands): from 2 s (60 irreducible k-points) to 6 s (1,132 irreducible k-points) on 4 vCPUs (Intel Xeon), summing to 13 s.", "Together these used 1.9 vCPU-hours."]}}